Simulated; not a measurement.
{"property": "adsorption energy", "adsorbate": "RuCp2", "adsorbate_name": "bis(cyclopentadienyl)ruthenium", "adsorbate_formula": "C10H10Ru", "surface": "bare anatase TiO₂(001)", "series": ["Adsorption of RuCp2 on bare TiO₂ and SrTiO₃, changing the form and face", "Adsorption of RuCp2 on anatase TiO₂(001), changing how the surface is ended"], "definition": "The energy of the slab with one adsorbate, less those of the relaxed clean slab and the free adsorbate, so that a negative one means binding. It has no zero-point, thermal or spin–orbit term.", "method": "Plane-wave PAW DFT, with a dipole correction and Gaussian smearing of 0.01 eV, extrapolated to none. r²SCAN+rVV10 relaxed the slabs at a cutoff of 570 eV with a shifted 2×2 mesh. rev-vdW-DF2, RPBE-D3, HSE06-D3 and ωB97M-V are self-consistent single points on those structures, at 510 eV (570 for ωB97M-V). D3 is the dftd3 library's, with zero damping for RPBE and Becke–Johnson damping for HSE06. The free adsorbate is in a box, at Γ, relaxed from a conformer that the learned potential OrbMol chose. The DFT code's cutoffs are the middle of a smooth edge, and its single points have its search for lower electronic states. The slab's runs have no spin, and that with the adsorbate was tested for a magnetic state.", "slab": "The slab was cut from the bulk crystal, with 4 trilayers, of which the lowest 2 are held. Its back is bare and relaxed. Its cell has 72 O and 36 Ti, and one adsorbate on one side, which is 0.78 per nm².", "search": "The learned potential PET-MAD with D3 and another learned potential proposed poses from 240 starts and 48 further moves. DFT took a few steps in 14 trials, and went on to relax 4. The search was for the whole molecule, and didn't look for its reactions, whose products may lie much lower. A further search with PET-MAD, from 80 more starts, let the molecule's ligands slip on its metal, and DFT's trials include its best whole poses. Starts were put in contact, so a barrier may lie between the gas and a structure here.", "known_errors": "Against 25 measured energies of small molecules on bare MgO, TiO₂ and ZnO, r²SCAN+rVV10 passed our check. It missed them by 0.12 eV on average (20% of their mean), always binding too strongly, and changes between like cases by 0.08 eV (23%). The other methods' errors in the energies were 9% in rev-vdW-DF2, 17% in RPBE-D3, 24% in HSE06-D3 and 19% in ωB97M-V. None of those adsorbates had Ru, so this case counts as unchecked. In 76 adsorptions of molecules on silicon and, less often, its oxide and nitride, mostly weak ones, the mean differences from our values corrected to CCSD(T) were 8% (0.05 eV) for r²SCAN+rVV10, 10% for rev-vdW-DF2, 12% for ωB97M-V, 15% for RPBE-D3 and 17% for HSE06-D3. In 70 random cases, two searches that were at least as thorough as this one differed by over 0.05 eV in five (by up to 1.2 eV, or about 50%), and in a sixth only one of them found a minimum with the molecule whole. So a lower structure is missed in a few per cent or more. In 25 cases, 1.3 to 2 times the area moved the energy by 0.02 eV on average (1%), and 0.19 at most. In 27 cases on nine crystalline faces, a slab half as thick again moved it by 0.01 eV on average (1%) and 0.08 at most, but on rutile TiO₂(110) the thickness moved it by up to 0.3 eV (12%).", "notes": ["This slab is the plain cut, which leaves out any reconstruction of the real clean face. An adsorbate can open its strained Ti–O–Ti bridges.", "The energies here count from a higher, metastable form."], "adsorption_energy_eV": {"r²SCAN+rVV10": -0.8, "rev-vdW-DF2": -0.63, "RPBE-D3": -0.77, "HSE06-D3": -1.02, "ωB97M-V": -0.82}, "agreement": "The 5 functionals agree on the sign. They span 0.39 eV, or 49% of r²SCAN+rVV10's value.", "in_r²SCAN+rVV10": {"geometry": {"about": "A bond here is a distance within 0.4 Å of the sum of two covalent radii, or 0.3 Å with H.", "binding": "2 of its C are each bonded to 1 Ti of the surface. Within the slab 1 Ti–O bond opened.", "bonds_to_the_surface": {"adsorbate C (which had bonds to 2 C, 1 H and 1 Ru) to surface Ti (which had bonds to 5 O)": {"ang": [2.47, 2.69], "bond_index_ICOBI": [0.15, 0.09]}}, "height_of_its_lowest_C_over_the_outermost_O_ang": 1.62, "its_most_changed_bonds_free_and_adsorbed_ang": {"C–C": [[1.429, 1.459], [1.429, 1.442], [1.429, 1.424], [1.429, 1.427]], "Ru–C": [[2.178, 2.15], [2.178, 2.152], [2.177, 2.192], [2.177, 2.184]]}, "largest_move_in_the_slab_but_for_H_ang": {"O": 1.38}, "shortest_distance_to_its_periodic_images_ang": 5.85}, "parts_of_the_energy_eV": {"straining_the_slab": 0.54, "straining_the_adsorbate": 0.07, "between_its_periodic_images_without_the_slab": 0.0, "joining_the_two_in_those_shapes": -1.41}, "rVV10's_term_within_the_whole_eV": -0.38, "bader_charges_e": {"net_on_the_adsorbate's_atoms": 0.12, "at_its_closest_bonds_before_and_after": {"adsorbate C (which had bonds to 2 C, 1 H and 1 Ru)": [-0.11, -0.3], "surface Ti (which had bonds to 5 O)": [2.29, 2.25]}}, "dipole_of_the_free_adsorbate_debye": 0.0, "shift_of_the_vacuum_level_on_adsorption_eV": -0.48, "other_relaxed_structures": [{"binding": "Its Ru is near enough to the surface's Ti for a long or partial bond.", "closest_bonds": ["adsorbate Ru (which had bonds to 10 C) to surface Ti (which had bonds to 5 O), 3.75 Å"], "energy_from_the_same_zero_eV": -0.79}], "structure": {"about": "In Å, from the slab's nearest atom, with z along the outward normal.", "cell_ang": [[11.325, 0.0, 0.0], [0.0, 11.325, 0.0], [0.0, 0.0, 29.0]], "adsorbate": ["Ru -0.09 -2.41 2.99", "C 0.83 -1.72 4.83", "C -0.44 -2.30 5.14", "C -1.44 -1.53 4.46", "C -0.78 -0.49 3.74", "C 0.62 -0.60 3.97", "H 1.79 -2.07 5.19", "H -0.62 -3.15 5.77", "H -2.50 -1.71 4.48", "H -1.25 0.24 3.09", "H 1.38 0.03 3.54", "C -0.01 -4.45 2.20", "C 1.19 -3.76 1.85", "C 0.85 -2.61 1.07", "C -0.60 -2.61 0.91", "C -1.11 -3.76 1.63", "H -0.07 -5.36 2.77", "H 2.19 -4.06 2.12", "H 1.50 -1.84 0.69", "H -1.17 -1.80 0.48", "H -2.15 -4.06 1.67"], "nearest_atoms_of_the_slab": ["O 0.00 0.00 0.00", "Ti -0.02 -3.44 -1.34", "O -1.84 -2.98 -1.74", "O 1.78 -2.96 -1.72", "O 3.70 -1.09 -0.84", "O -3.75 -1.10 -0.85", "O -0.01 -5.08 -0.83", "O -3.77 -4.81 -0.81", "Ti 3.73 -3.16 -1.39", "O 3.71 -4.81 -0.82", "Ti -3.79 -3.16 -1.40", "Ti -0.02 1.08 -1.23", "O -1.93 0.90 -1.78", "O 1.89 0.92 -1.79"]}}, "orbital_levels_from_the_vacuum_eV": {"about": "A thin slab's edges differ from a thick crystal's, and may be those of either face. An empty level within 1.2 eV of the vacuum is left out.", "r²SCAN+rVV10": {"clean_slab_over_the_whole_zone": {"highest_filled": -6.82, "lowest_empty": -4.43}, "free_adsorbate": {"highest_filled": -4.82}, "clean_slab_on_the_mesh": {"highest_filled": -6.86, "lowest_empty": -4.22}, "with_the_adsorbate_on_the_mesh": {"highest_filled": -5.11, "lowest_empty": -3.74, "shares_of_those_on_the_adsorbate": [0.99, 0.0]}}, "HSE06": {"clean_slab_over_the_whole_zone": {"highest_filled": -7.5, "lowest_empty": -3.97}, "free_adsorbate": {"highest_filled": -5.63}, "clean_slab_on_the_mesh": {"highest_filled": -7.55, "lowest_empty": -3.75}, "with_the_adsorbate_on_the_mesh": {"highest_filled": -5.9, "lowest_empty": -3.34, "shares_of_those_on_the_adsorbate": [0.99, 0.0]}}}, "runs_below": "They are those on the slab with its adsorbate, and any that ran out of memory. The references' had like inputs, and are left out with their warnings. The first steps were stopped after six on purpose, which the DFT code can call a failure.", "run_times": ["relaxations with a learned potential, and not DFT (129 atoms): 49 s on one shared H100.", "search for poses with the learned potential PET-MAD-S 1.6.0 and D3, 2 runs (129 atoms): 993 to 1,749 s each on 16 vCPUs (AMD EPYC, Intel Xeon).", "r²SCAN+rVV10 first steps from several poses in the DFT code, 4 runs (129 atoms): 1,054 to 1,987 s each on 8 vCPUs (AMD EPYC, Intel Xeon).", "r²SCAN+rVV10 relaxation, 4 runs (129 atoms): 134 to 1,405 s each on 8 vCPUs (AMD EPYC, Intel Xeon).", "r²SCAN+rVV10 single point, 2 runs (129 atoms): 432 to 1,035 s each on 16 vCPUs (AMD EPYC).", "rev-vdW-DF2 and RPBE single points (129 atoms): 225 s on 8 vCPUs (Intel Xeon).", "HSE06 single point (129 atoms): 2,279 s on 16 vCPUs (Intel Xeon).", "run in the DFT code that needed more memory: 4,682 s on 16 vCPUs (Intel Xeon).", "ωB97M-V single point (129 atoms): 3,954 s on 32 vCPUs (Intel Xeon)."]}